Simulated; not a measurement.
{"material": "amorphous SiO₂/largely crystalline HfO₂ with an oxide layer of 50% Tl and 50% Y", "family": "dipole layers between amorphous silica and largely crystalline hafnia", "design": {"dopant": "Y", "codopant": "Tl", "share": 50}, "added_cations_1e14_per_cm2": {"Tl": 3.63, "Y": 3.63}, "method": "Learned potentials made this structure. NEP89 quenched the two films, and PET-MAD relaxed them, and then, with every mass set to 25 u, melted the middle of the stack at 5000 K, held it at 3200 K for 4.5 ps, cooled it to 1400 K in 9 ps and then to 100 K, and relaxed it. r²SCAN at 500 eV (PAW, Γ point, dipole correction) then relaxed it for up to 12 steps, towards 0.12 eV/Å. Atoms tagged 0 stayed where the potentials put them, and those tagged 2 moved as one body. The undoped stacks' and crystalline oxides' values were calculated beforehand in the DFT code, with the same PAW files. A threshold shift is the vacuum step of a blank, which is the same stack with a layer of HfO₂, less this stack's.", "check_against_measurements": "This method missed its check: for six elements, differences between mean shifts were 0.32 V off, where 0.25 was allowed and predicting no change gives 0.44. That supports a large change's direction, and not its size. The other quantities are unchecked. No measured shift was compared for Tl. Measured with Y alone, in other stacks: −0.14 V for 0.1 nm of its oxide, and −0.22 V for 0.7 nm (Zheng et al., IEEE Transactions on Electron Devices, 2022).", "limits": "There is no silicon channel, gate metal or fixed charge, and the layer was put at the interface by hand. The potentials have no explicit long-range electrostatics. PET-MAD's energies favour large dipoles more than r²SCAN's do, so it probably exaggerates differences between layers. The slab's free faces can set its gap. The melt's height is fixed by an assumed volume for each oxide, which the added thickness mostly repeats.", "note": "This is one small glass. Its step scatters from glass to glass by 0.6 to 1.2 V, depending on the layer, so only the mean of many is a prediction. A state's shares are as the DFT code divides it among the atoms, and another division would give other shares.", "zero_of_the_shifts": "The blank only adds HfO₂ to HfO₂, which should shift nothing, yet its vacuum step lies 0.26 ± 0.05 V from that of the stack with no layer, for an unknown cause. So the zero of these shifts is unsure by about that much, and those from the blank were mostly more negative than the measured ones.", "threshold_shift_of_all_cells_V": {"mean": -0.823, "standard_error": 0.08, "cells": 124, "mean_from_the_stack_with_no_layer": -0.56}, "r2SCAN": {"vacuum_step_hafnia_less_silica_eV": -0.823, "slab_gap_eV": 3.506, "highest_filled_state_shares": {"O": 0.53, "Si": 0.01, "Hf": 0.04, "Y": 0.0, "Tl": 0.42}, "lowest_empty_state_shares": {"O": 0.45, "Si": 0.01, "Hf": 0.41, "Y": 0.02, "Tl": 0.11}, "threshold_shift_V": -0.804, "largest_force_left_eV_per_angstrom": 0.079, "dopants": {"Tl": {"effective_coordination_number": 4.81, "oxygen_bond_angstrom": 2.694, "share_of_its_oxygens_on_Si": 0.55, "share_of_its_oxygens_on_Hf": 0.59}, "Y": {"effective_coordination_number": 5.72, "oxygen_bond_angstrom": 2.279, "share_of_its_oxygens_on_Si": 0.52, "share_of_its_oxygens_on_Hf": 0.62}}, "Si_O_Si_bridges": 43, "oxygens_on_one_Si": 11, "O_O_bonds": 0}, "structure_from_the_learned_potentials": {"cell_angstrom": [10.5, 10.5, 29.0], "elements": "O O O Si O Si Si Si O O O O O O Si O Si Si O O O O O O Si O Si O O Si Si Si O Si O O O Si Si O O O O O O O O Si O O O Si O Si O O O O O O Si O Si O Si O Si O Si O Si O O O O O O O Hf O O O O O O Hf Hf Hf O Hf O Hf O O Hf O O O O O O O O O O Hf O O Hf O O O O Hf O Hf Hf O O O O Hf O Hf O O Hf O O O Hf Hf O O Hf Hf Hf Hf O Hf Hf O O Hf Y O Tl Y O Y O Y Tl O O O Tl Tl O O", "tags": "1010001111111110011110001100010101011111001110111010111000000010011100001121121121221222111112221212112112221122111122222121122111112122222122211111111111111111", "positions_angstrom": [[5.896, 7.837, 11.504], [4.009, 0.845, 5.884], [1.661, 1.577, 12.148], [4.506, 9.771, 5.999], [3.148, 3.468, 6.351], [2.521, 4.906, 6.947], [3.039, 5.105, 9.89], [9.218, 2.95, 9.378], [4.931, 10.422, 12.257], [7.974, 6.677, 13.872], [6.887, 3.617, 12.651], [9.727, 0.574, 11.745], [1.621, 5.587, 10.427], [9.491, 8.691, 12.842], [3.615, 2.026, 15.105], [4.399, 2.02, 8.244], [7.486, 9.611, 6.19], [4.147, 2.3, 9.84], [3.716, 1.49, 13.533], [3.534, 1.039, 10.608], [7.365, 10.055, 12.071], [7.993, 0.663, 6.049], [10.472, 0.589, 6.433], [8.596, 8.468, 5.776], [5.937, 9.483, 11.452], [10.264, 7.222, 15.011], [9.773, 7.464, 6.332], [3.448, 8.718, 5.287], [9.188, 4.302, 8.461], [3.08, 0.679, 12.155], [3.411, 1.947, 6.946], [9.028, 7.864, 14.178], [0.634, 7.739, 5.442], [0.134, 1.936, 11.804], [2.069, 1.305, 7.604], [2.48, 9.703, 12.417], [1.896, 7.203, 12.579], [8.938, 9.685, 11.699], [0.872, 6.689, 11.393], [8.042, 3.187, 10.433], [2.666, 6.396, 6.239], [0.243, 10.16, 8.829], [8.911, 8.997, 10.211], [3.159, 3.532, 10.212], [10.08, 2.941, 12.942], [9.349, 5.873, 6.259], [5.85, 9.87, 9.887], [2.634, 8.415, 13.39], [0.678, 7.927, 10.344], [8.902, 1.745, 8.327], [5.537, 2.756, 10.567], [9.834, 4.478, 6.972], [4.128, 6.049, 10.639], [6.692, 3.779, 11.049], [0.012, 2.607, 10.288], [1.863, 9.152, 7.128], [10.144, 7.732, 7.908], [6.03, 9.548, 5.417], [9.42, 3.087, 6.167], [0.948, 4.583, 7.121], [9.185, 1.55, 6.727], [3.348, 5.159, 8.305], [5.599, 6.669, 10.391], [7.209, 9.273, 7.753], [2.166, 7.961, 6.013], [6.561, 5.362, 10.609], [10.23, 8.671, 9.275], [10.144, 5.927, 12.058], [1.078, 0.036, 7.489], [4.611, 9.432, 7.596], [5.838, 8.989, 8.551], [5.655, 7.423, 8.939], [2.727, 0.766, 19.873], [1.926, 5.531, 15.48], [1.555, 4.211, 23.66], [8.256, 8.639, 18.67], [0.337, 7.789, 20.103], [3.994, 0.702, 23.71], [9.201, 2.57, 16.591], [0.647, 5.992, 17.681], [1.59, 2.464, 21.704], [7.998, 0.639, 19.48], [1.554, 0.711, 23.657], [6.807, 7.705, 23.661], [9.245, 0.562, 17.008], [5.432, 4.205, 22.187], [0.183, 4.208, 22.185], [8.1, 5.954, 23.285], [7.959, 3.161, 17.971], [6.764, 2.402, 19.542], [5.634, 2.271, 17.806], [1.354, 6.078, 19.596], [8.352, 8.913, 15.23], [3.997, 4.204, 23.711], [5.431, 0.703, 22.188], [9.244, 0.707, 23.713], [2.884, 7.427, 19.704], [1.592, 9.456, 21.703], [5.061, 2.837, 15.07], [9.247, 4.206, 23.71], [5.898, 10.238, 14.857], [5.764, 5.258, 17.017], [9.563, 2.459, 21.895], [0.352, 3.045, 17.579], [0.551, 4.18, 20.088], [8.098, 9.454, 23.286], [9.568, 9.459, 21.897], [4.315, 2.454, 21.897], [6.638, 9.483, 19.49], [2.768, 2.558, 18.133], [6.842, 5.956, 21.701], [9.566, 5.956, 21.891], [0.829, 9.127, 17.924], [6.402, 3.56, 16.431], [6.011, 9.82, 17.552], [1.911, 4.237, 17.002], [8.097, 2.456, 23.288], [4.316, 9.453, 21.895], [6.843, 9.45, 21.704], [6.806, 4.208, 23.657], [1.556, 7.704, 23.654], [4.051, 0.99, 18.322], [1.592, 5.952, 21.698], [7.368, 10.309, 16.141], [4.15, 8.095, 13.838], [4.317, 5.954, 21.894], [0.18, 0.709, 22.187], [0.215, 0.71, 19.946], [8.362, 4.097, 15.519], [5.82, 4.093, 20.048], [2.077, 9.241, 19.544], [1.392, 2.339, 19.574], [9.248, 7.704, 23.707], [5.713, 7.76, 19.955], [0.183, 7.705, 22.182], [5.435, 7.703, 22.188], [2.847, 5.953, 23.283], [2.846, 2.455, 23.286], [3.996, 7.703, 23.711], [9.639, 10.027, 18.664], [2.848, 9.452, 23.285], [6.84, 2.454, 21.705], [6.803, 0.704, 23.657], [1.423, 7.296, 16.223], [4.536, 6.389, 18.553], [5.468, 0.771, 19.967], [8.033, 5.782, 19.694], [8.835, 4.702, 13.302], [3.42, 7.313, 16.834], [4.148, 9.166, 15.909], [2.024, 8.781, 14.884], [6.132, 1.392, 13.507], [5.341, 6.062, 14.012], [3.536, 9.589, 18.179], [3.675, 0.835, 16.191], [7.565, 1.706, 15.414], [2.142, 4.338, 13.221], [8.373, 6.523, 16.757], [2.383, 2.982, 15.407], [2.86, 5.016, 18.616]]}, "structure_after_r2SCAN": {"cell_angstrom": [10.5, 10.5, 29.0], "elements": "O O O Si O Si Si Si O O O O O O Si O Si Si O O O O O O Si O Si O O Si Si Si O Si O O O Si Si O O O O O O O O Si O O O Si O Si O O O O O O Si O Si O Si O Si O Si O Si O O O O O O O Hf O O O O O O Hf Hf Hf O Hf O Hf O O Hf O O O O O O O O O O Hf O O Hf O O O O Hf O Hf Hf O O O O Hf O Hf O O Hf O O O Hf Hf O O Hf Hf Hf Hf O Hf Hf O O Hf Y O Tl Y O Y O Y Tl O O O Tl Tl O O", "tags": "1010001111111110011110001100010101011111001110111010111000000010011100001121121121221222111112221212112112221122111122222121122111112122222122211111111111111111", "positions_angstrom": [[5.832, 7.801, 11.481], [4.009, 0.845, 5.884], [1.549, 1.474, 12.09], [4.506, 9.771, 5.999], [3.148, 3.468, 6.351], [2.521, 4.906, 6.947], [2.982, 5.094, 9.872], [9.167, 2.956, 9.375], [4.77, 10.349, 12.164], [7.802, 6.63, 13.682], [6.84, 3.58, 12.624], [9.572, 0.593, 11.72], [1.527, 5.553, 10.31], [9.386, 8.653, 12.735], [3.469, 1.935, 14.985], [4.399, 2.02, 8.244], [7.486, 9.611, 6.19], [4.082, 2.255, 9.836], [3.586, 1.411, 13.423], [3.395, 0.983, 10.508], [7.249, 10.03, 12.053], [7.993, 0.663, 6.049], [10.472, 0.589, 6.433], [8.596, 8.468, 5.776], [5.839, 9.438, 11.426], [10.082, 7.104, 14.853], [9.773, 7.464, 6.332], [3.448, 8.718, 5.287], [9.188, 4.302, 8.461], [2.97, 0.576, 12.056], [3.411, 1.947, 6.946], [8.867, 7.794, 14.025], [0.634, 7.739, 5.442], [0.04, 1.908, 11.804], [2.069, 1.305, 7.604], [2.344, 9.6, 12.285], [1.766, 7.085, 12.504], [8.82, 9.69, 11.642], [0.754, 6.618, 11.299], [7.918, 3.146, 10.348], [2.666, 6.396, 6.239], [0.243, 10.16, 8.829], [8.832, 9.03, 10.142], [3.134, 3.523, 10.191], [10.028, 2.904, 12.966], [9.349, 5.873, 6.259], [5.826, 9.874, 9.874], [2.49, 8.324, 13.271], [0.595, 7.911, 10.325], [8.902, 1.745, 8.327], [5.444, 2.64, 10.667], [9.834, 4.478, 6.972], [4.027, 6.083, 10.624], [6.601, 3.726, 11.03], [-0.067, 2.639, 10.32], [1.863, 9.152, 7.128], [10.144, 7.732, 7.908], [6.03, 9.548, 5.417], [9.42, 3.087, 6.167], [0.948, 4.583, 7.121], [9.185, 1.55, 6.727], [3.348, 5.159, 8.305], [5.522, 6.643, 10.368], [7.209, 9.273, 7.753], [2.166, 7.961, 6.013], [6.425, 5.292, 10.562], [10.181, 8.686, 9.261], [10.006, 5.852, 11.912], [1.078, 0.036, 7.489], [4.611, 9.432, 7.596], [5.838, 8.989, 8.551], [5.655, 7.423, 8.939], [2.542, 0.612, 19.705], [1.713, 5.425, 15.334], [1.383, 4.025, 23.474], [8.09, 8.415, 18.584], [0.155, 7.642, 19.908], [3.822, 0.516, 23.524], [9.06, 2.396, 16.407], [0.443, 5.846, 17.519], [1.418, 2.278, 21.517], [7.831, 0.432, 19.306], [1.382, 0.525, 23.47], [6.635, 7.52, 23.474], [9.052, 0.397, 16.86], [5.26, 4.019, 22.0], [0.011, 4.022, 21.998], [7.928, 5.768, 23.098], [7.827, 2.946, 17.82], [6.613, 2.201, 19.366], [5.49, 2.085, 17.631], [1.175, 5.931, 19.423], [8.181, 8.833, 15.073], [3.825, 4.018, 23.524], [5.259, 0.517, 22.001], [9.072, 0.521, 23.526], [2.697, 7.296, 19.533], [1.42, 9.27, 21.516], [4.905, 2.755, 14.963], [9.075, 4.02, 23.524], [5.709, 10.179, 14.703], [5.634, 5.125, 16.891], [9.391, 2.273, 21.708], [0.194, 2.859, 17.415], [0.384, 4.011, 19.899], [7.926, 9.268, 23.1], [9.396, 9.273, 21.71], [4.143, 2.268, 21.711], [6.458, 9.29, 19.317], [2.613, 2.464, 18.018], [6.67, 5.771, 21.515], [9.394, 5.77, 21.705], [0.652, 8.916, 17.696], [6.28, 3.435, 16.312], [5.856, 9.597, 17.365], [1.712, 4.123, 16.852], [7.925, 2.27, 23.101], [4.144, 9.267, 21.708], [6.671, 9.264, 21.517], [6.634, 4.022, 23.471], [1.384, 7.519, 23.468], [3.865, 0.869, 18.176], [1.42, 5.767, 21.512], [7.172, 10.208, 15.971], [4.008, 8.015, 13.713], [4.145, 5.768, 21.708], [0.008, 0.524, 22.001], [0.058, 0.481, 19.745], [8.222, 3.998, 15.435], [5.675, 3.896, 19.859], [1.89, 9.098, 19.361], [1.193, 2.168, 19.388], [9.076, 7.518, 23.52], [5.527, 7.58, 19.785], [0.011, 7.519, 21.996], [5.263, 7.517, 22.001], [2.675, 5.767, 23.096], [2.674, 2.27, 23.099], [3.824, 7.517, 23.524], [9.454, 9.814, 18.492], [2.676, 9.266, 23.098], [6.668, 2.268, 21.518], [6.631, 0.519, 23.471], [1.239, 7.21, 16.092], [4.349, 6.291, 18.351], [5.295, 0.589, 19.786], [7.832, 5.549, 19.499], [8.764, 4.679, 13.273], [3.247, 7.193, 16.646], [3.99, 9.068, 15.768], [1.857, 8.686, 14.751], [5.981, 1.373, 13.379], [5.174, 5.97, 13.935], [3.351, 9.465, 18.002], [3.503, 0.736, 16.057], [7.412, 1.606, 15.236], [2.068, 4.27, 13.12], [8.189, 6.435, 16.614], [2.232, 2.883, 15.276], [2.686, 4.92, 18.422]]}, "run_times": ["melt and quench of 2 cells with the learned potential PET-MAD, 64 runs (160 atoms): 2,143 to 5,660 s each on 4 vCPUs (AMD EPYC, Intel Xeon).", "r²SCAN relaxation, 124 runs (160 atoms): 97 to 1,588 s each on 16 vCPUs (AMD EPYC, Intel Xeon).", "HSE06 single point, 4 runs (160 atoms): 531 to 1,010 s each on 16 vCPUs (AMD EPYC, Intel Xeon)."]}